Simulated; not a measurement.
{"formula": "Bi2O2(TeO3)", "space_group": "Aem2", "property": "electric field gradients and quadrupole couplings", "method": {"name": "r²SCAN+rVV10", "program": "dft", "known_error": "In our tests on 74 crystals, 83 quadrupole couplings of various elements lay typically 10% from the measured ones, and within 25% four times in five, though small ones can be far off."}, "notes": ["The gradients are for atoms at rest. Vzz is the tensor's principal value of largest size. A coupling is the size of eQVzz/h, for the isotope's tabulated quadrupole moment Q (Stone, IAEA, INDC(NDS)-0833, 2021, and for Bi arXiv:2503.19488). A site's number counts its element's sites in the structure's order. The gradients are calculated with harder PAW data than usual, which can change the gradients at elements other than Bi by about a tenth.", "Spin–orbit coupling is left out, which can move the gradients at and beside Bi and Te. In our tests it moved some heavy elements' by next to nothing, and Bi's in Bi₂Se₃ by over half.", "The remaining notes are on the crystal's structure and ground state.", "Without spin–orbit coupling, a wide gap in r²SCAN+rVV10 of an oxide of Bi is typically within about 10% of the measured edge of absorption."], "structure": {"cell": {"a": 11.541, "b": 16.442, "c": 5.497}, "sites": [["Bi", "4c", 0.1208, 0.25, 0], ["Bi", "4c", 0.3763, 0.25, 0.4821], ["Bi", "8d", 0.1088, 0.085, 0.4682], ["Te", "8d", 0.3685, 0.0797, 0.9602], ["O", "4a", 0, 0, 0.2671], ["O", "4c", 0.2095, 0.25, 0.3492], ["O", "8d", 0.0186, 0.1606, 0.1884], ["O", "8d", 0.2349, 0.0454, 0.1214], ["O", "8d", 0.2965, 0.1593, 0.7682], ["O", "8d", 0.4336, 0.1449, 0.2061]], "relaxed_in": "r²SCAN+rVV10", "starting_structure": "a measured one from the Crystallography Open Database"}, "values": {"sites": {"Bi1": {"Vzz_1e21_V_per_m2": -47.2, "asymmetry": 0.29, "Vzz_axis": "at 49° to its shortest bond (to O)", "isotope": "209Bi", "quadrupole_coupling_size_MHz": 482, "highest_NQR_line_MHz": 79.8}, "Bi2": {"Vzz_1e21_V_per_m2": -74.2, "asymmetry": 0.07, "Vzz_axis": "towards a neighbouring O", "isotope": "209Bi", "quadrupole_coupling_size_MHz": 757, "highest_NQR_line_MHz": 126}, "Bi3": {"Vzz_1e21_V_per_m2": -37.6, "asymmetry": 0.43, "Vzz_axis": "at 33° to its shortest bond (to O)", "isotope": "209Bi", "quadrupole_coupling_size_MHz": 383, "highest_NQR_line_MHz": 62.9}, "Te": {"Vzz_1e21_V_per_m2": -45.0, "asymmetry": 0.03}, "O1": {"Vzz_1e21_V_per_m2": 3.8, "asymmetry": 0.52, "isotope": "17O", "quadrupole_coupling_size_MHz": 2.35, "highest_NQR_line_MHz": 0.674}, "O2": {"Vzz_1e21_V_per_m2": 7.92, "asymmetry": 0.25, "isotope": "17O", "quadrupole_coupling_size_MHz": 4.9, "highest_NQR_line_MHz": 1.45}, "O3": {"Vzz_1e21_V_per_m2": -4.47, "asymmetry": 0.47, "isotope": "17O", "quadrupole_coupling_size_MHz": 2.77, "highest_NQR_line_MHz": 0.798}, "O4": {"Vzz_1e21_V_per_m2": 10.5, "asymmetry": 0.08, "isotope": "17O", "quadrupole_coupling_size_MHz": 6.48, "highest_NQR_line_MHz": 1.94}, "O5": {"Vzz_1e21_V_per_m2": 10.5, "asymmetry": 0.24, "isotope": "17O", "quadrupole_coupling_size_MHz": 6.53, "highest_NQR_line_MHz": 1.94}, "O6": {"Vzz_1e21_V_per_m2": 11.1, "asymmetry": 0.13, "isotope": "17O", "quadrupole_coupling_size_MHz": 6.87, "highest_NQR_line_MHz": 2.05}}}, "ground_state": {"method": "r²SCAN+rVV10", "program": "dft", "energy_above_hull_meV_per_atom": 0, "magnetic_order": "none"}, "notes_on_the_results": {"notes": ["By Löwdin's projections, Bi1's p orbital along the axis of Vzz holds 0.64 electrons, and the two across it 0.51 each on average; Bi2's p orbital along the axis of Vzz holds 0.62 electrons, and the two across it 0.51 each on average; Bi3's p orbital along the axis of Vzz holds 0.61 electrons, and the two across it 0.51 each on average. These counts move charge from anions to cations, so they compare only between sites with like neighbours, and to about 0.03 electron. So small an imbalance says little about the gradient."]}, "run_times": {"this_property": ["r²SCAN+rVV10 single point with electric field gradients (32 atoms, 96 k-points, 800 eV cutoff): 2.4 min on 16 vCPUs (Intel Xeon).", "r²SCAN+rVV10 single point (32 atoms, 96 k-points): 57 s on 16 vCPUs (Intel Xeon).", "Together these used 54 vCPU-minutes."]}}